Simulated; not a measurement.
{"property": "binding of a point defect to a dislocation", "host": "AlAs", "host_structure": "zinc-blende", "dislocation": "perfect 60° dislocation", "burgers_vector": "1/2⟨110⟩, 4.02 Å long", "line": "⟨110⟩", "glide_plane": "{111}", "core": "Al core", "form": "glide set, with a 5/7 ring and a single period (rings as seen along the line)", "defect": "In in place of As", "series": ["Substitutes for As, and its vacancy, at the perfect 60° dislocation (Al core) in AlAs, by defect", "In in place of As at the dislocations of AlAs, by dislocation"], "definition": "The defect's energy in the perfect crystal less that at its best place found at the core, each over the same cell without it, so that a positive value means attraction. The defect is defined by the atoms added and removed, and may take any shape. The main value has the Fermi level at the middle of each method's own gap, and on each side the charge that HSE06 makes stable there, among those found. The cores' own bands keep their filling.", "cell": "A periodic cell of 576 atoms, 16.1 Å long along the line, has two straight dislocations of opposite sign. Each lies 20 Å from the nearest other, and the cell was strained to cancel its mean stress, except along the line. They were begun undissociated, and the cell is too small for widely split partials. The two cores are chemically unlike, and can carry opposite charges, which shifts each one's electrostatic potential. One dislocation takes the defect.", "method": "Plane-wave PAW DFT in our DFT code, at 0 K, with no vibrations or spin–orbit coupling. Every run has a cutoff of 330 eV (the middle of its fade, and below the program's default for many elements), with our DFT code's larger frozen core for As, and Gaussian smearing of 0.01 eV. r²SCAN relaxed the structures, at its own lattice. The values in HSE06 and a dielectric-dependent r²SCAN hybrid (12.1% exact exchange, which is 1/ε∞ in r²SCAN) are single points on those. Each supercell's energy follows our DFT code's search for lower electronic states, magnetic ones included. The reference is a perfect supercell of 576 atoms with the same length along the line. Forces are under 0.02 eV/Å, at the k-point (¼, ¼, ¼). Charged cells have Kumagai and Oba's correction, with r²SCAN's static permittivity (a mean of 10.3), and the two cells are aligned by the potential at the atoms farthest from the cores. A charge counts only where our own test finds its carriers bound to the defect, and not spread through the cell or along a core. A carrier that only a hybrid's own relaxation would trap is missed.", "search": "At the core the learned potential PET-MAD made 57 relaxations, from unlike sites and from random leaps. At each charge of the main search another learned potential relaxed 37 starts. DFT relaxed 31 structures: the lowest of those and some sites picked for their strain or bonding, and at other charges its own lowest and some with a bond opened. The perfect crystal was searched likewise, with 16 in DFT.", "known_errors": "This kind of calculation missed its small check against measurements. In Si, r²SCAN binds neutral O 44% and neutral B 90% more strongly than measured, and neutral Au 53% more weakly, though measurements average over sites. A weaker check of sites, mostly against images of nitride alloys, passed with 9 of 10: in eight cases in GaN, AlN and diamond (four from one experiment) r²SCAN puts the solute on the observed side of the core, as its size alone would, and in GaN it picks the dislocation that gathers more Al, but not the one that gathers more Mg. Binding energies in other hosts, and the charge levels, are unchecked. In 15 repeats, a cell with 1.8 times the atoms changed r²SCAN's binding by 0.025 eV (3%) on average, and by up to 0.08 eV (20%) for a charged dopant in GaAs. In 5, a longer line changed it by 0.016 eV (1%) on average. In 29 random cases, two searches from different seeds, one twice as wide and neither with exchanges of atoms, gave main values within 0.05 eV in 25. For a vacancy and an interstitial in SiC they differed by 0.6 and 0.7 eV (19 and 66%). In 6 cases the energy at some charge differed by over 0.1 eV, so the other charges and the levels are less sure. On 67 bindings in 14 semiconductors, r²SCAN in VASP differed by 0.024 eV (2%) on average, and at most by 0.18 eV (43%), for Cu in InP. That leaves out five in which VASP ended in another spin state, and those in which it gave no value. In 58 tests of r²SCAN, PBEsol and RPBE on small cells, these settings gave forces within 0.5% of those at 600 eV with the default cores.", "doubts": ["Some of these results are doubtful; see the notes after them."], "charge": {"at_the_core": 0, "in_the_perfect_crystal": 0}, "binding_energy_eV": {"r²SCAN": 1.74, "HSE06": 1.78, "dielectric-dependent r²SCAN hybrid": 1.65}, "agreement": "All find attraction. They span 0.13 eV, or 8% of their mean size.", "by_charge": {"+3": {"r²SCAN at the core": "not calculated", "r²SCAN in the perfect crystal": "4 Al at 2.74–3.12 Å, 1.0 μB, and metastable, as freeing carriers to a band gains 0.21 eV"}, "+2": {"r²SCAN at the core": "leaves holes in a band", "r²SCAN in the perfect crystal": "4 Al at 2.60–3.08 Å, 0.0 μB, and metastable, as freeing carriers to a band gains 0.16 eV"}, "+1": {"r²SCAN at the core": "4 Al + 1 As at 2.73–2.93 Å, 1.0 μB, but not stable while the clean core is neutral, so the core itself may hold these carriers", "r²SCAN in the perfect crystal": "4 Al at 2.73 Å, 3.0 μB"}, "0": {"r²SCAN at the core": "5 Al + 1 As at 2.74–3.33 Å, 0.0 μB", "r²SCAN in the perfect crystal": "4 Al at 2.59–2.71 Å, 2.0 μB", "binding_eV": {"r²SCAN": 1.74, "HSE06": 1.78}}, "−1": {"r²SCAN at the core": "5 Al at 2.67–3.01 Å, 1.0 μB", "r²SCAN in the perfect crystal": "4 Al at 2.54–2.67 Å, 1.0 μB", "binding_eV": {"r²SCAN": 1.95, "HSE06": 1.93}}, "−2": {"r²SCAN at the core": "5 Al at 2.62–2.79 Å, 0.0 μB", "r²SCAN in the perfect crystal": "4 Al at 2.51 Å, 0.0 μB", "binding_eV": {"r²SCAN": 2.28, "HSE06": 2.25}}, "−3": {"r²SCAN at the core": "5 Al at 2.61–2.81 Å, 1.0 μB, but not stable while the clean core is neutral, so the core itself may hold these carriers", "r²SCAN in the perfect crystal": "not calculated"}}, "charge_levels": {"about": "Transitions between the charges that count, in eV above the perfect crystal's valence edge, so with no shallow, hydrogen-like ones. HSE06 has only the charges that r²SCAN makes stable, or nearly so, in or near its gap, at the core or in the crystal. The core's are given only within the window in which the clean core stays neutral, as judged by the clean array's bands and by opening or forming a bond to trap two carriers, with like trials of one.", "r²SCAN": {"crystal's_gap": 1.81, "in_the_perfect_crystal": {"+1/0": 0.74, "0/−1": 1.14, "−1/−2": 1.57}, "window": [0.4, 1.21], "at_the_core": {"0/−1": 0.92}, "binding_eV_with_the_Fermi_level_at_the_window's_ends": [1.4, 1.95]}, "HSE06": {"crystal's_gap": 2.09, "in_the_perfect_crystal": {"+3/+2": 0.07, "+2/+1": 0.1, "+1/0": 0.93, "0/−1": 1.32, "−1/−2": 1.75}, "window": [0.43, 1.48], "at_the_core": {"0/−1": 1.17, "−1/−2": 1.43}, "binding_eV_with_the_Fermi_level_at_the_window's_ends": [1.28, 1.98]}}, "by_place": {"about": "r²SCAN's binding at each unlike place that it relaxed, with the charge 0 there and in the perfect crystal.", "columns": ["x from the core's middle (Å)", "y", "the clean site's volume (% over the crystal's)", "nearest atoms", "binding (eV)"], "rows": [[2.9, 0.1, 0.9, "5 Al + 1 As at 2.74–3.33 Å, with 0 μB, for 2 in the crystal", 1.74], [-1.8, 0.1, 1.4, "4 Al + 1 As at 2.65–3.00 Å, with 0 μB, for 2 in the crystal", 1.41], [-2.0, -0.3, 1.4, "4 Al at 2.62–2.80 Å, with 0 μB, for 2 in the crystal", 1.38], [0.1, -2.9, 15.1, "4 Al at 2.66–3.06 Å, with 0 μB, for 2 in the crystal", 1.19], [2.8, -0.4, 0.9, "5 Al at 2.59–2.82 Å, with 0 μB, for 2 in the crystal", 1.19], [-0.4, 2.4, -5.9, "5 Al at 2.61–2.96 Å, with 0 μB, for 2 in the crystal", 1.17], [-9.8, 9.4, 0.0, "4 Al at 2.56–2.72 Å, with 0 μB, for 2 in the crystal", -0.07, "between the dislocations"]]}, "structures_in_r²SCAN": {"about": "Of the main states. Atoms are given in Å from the guest, with z along the line, and at the core y normal to {111}. The crystal's nearest neighbours are 2.46 Å apart. A Löwdin charge depends on its basis, and suits only a comparison of the two places.", "clean_core": {"period_ang": 4.02, "in_8.03_ang_of_line": {"rings_of_3_4_5_or_7_atoms": {"5": 2, "7": 6}, "atoms_without_their_four_usual_neighbours": {"Al bonded to 1 Al and 2 As": 2, "Al bonded to 1 Al and 3 As": 2}}, "shortest_and_longest_bonds_ang": {"Al–As": [2.38, 2.64], "Al–Al": [2.53, 2.53]}, "least_and_greatest_bond_angle_deg": [92, 141]}, "at_the_core": {"ang_from_the_core's_middle": 2.9, "side": "level with its middle", "clean_site's_Voronoi_volume_percent_over_the_crystal's": 0.9, "clean_site's_neighbours": {"Al": 4}, "electron's_potential_energy_at_the_clean_site_over_the_far_atoms'_eV": -0.14, "nearest_atoms": "5 Al + 1 As at 2.74–3.33 Å", "ang_off_its_site": 0.53, "host_atoms_that_moved_over_0.3_bonds": 2, "Lowdin_charge_e": -0.12, "moment_added_to_the_cell_muB": 0.0, "atoms": ["In 0.00 0.00 0.00", "Al -0.81 0.36 -2.59", "Al -0.78 0.91 2.46", "Al 2.67 0.56 -0.20", "Al -0.65 -2.72 -0.78", "Al -2.89 0.81 1.09", "As -0.08 2.74 -1.88", "As 0.68 -3.45 1.32", "As -0.08 3.20 2.17", "As 0.54 -0.46 3.88", "Al -1.11 3.87 0.09", "As 3.84 -0.42 1.69", "As 3.73 -0.41 -2.23", "As 3.27 2.94 -0.09", "Al -0.38 -2.75 3.43"]}, "in_the_perfect_crystal": {"nearest_atoms": "4 Al at 2.59–2.71 Å", "ang_off_its_site": 0.1, "host_atoms_that_moved_over_0.3_bonds": 0, "Lowdin_charge_e": -0.22, "moment_added_to_the_cell_muB": 2.0, "guest's_Hirshfeld_moment_muB": 0.61, "relaxation_volume_from_the_cell's_pressure_ang3": 14.8, "atoms": ["In 0.00 0.00 0.00", "Al 0.12 -2.58 -0.15", "Al -1.21 1.04 2.04", "Al -1.22 0.97 -2.21", "Al 2.54 0.93 -0.08", "As 0.02 0.08 3.96", "As -2.27 -3.25 -0.07", "As 1.21 -3.27 1.95", "As -3.48 0.08 1.97", "As 3.54 0.04 1.97", "As -3.48 0.05 -2.07", "As 0.05 0.05 -4.10", "As 2.36 3.37 -0.06", "As 3.55 0.04 -2.11", "As -1.14 3.40 -2.08", "As 1.25 -3.33 -2.16", "As -1.16 3.47 2.00"]}}, "notes_on_the_results": {"doubts": ["Atoms over two bonds from the defect moved by up to 0.8 Å, so the core has shifted or been rebuilt, and the value holds for one defect in each 16 Å of line."]}, "run_times": ["r²SCAN relaxation of the host alone in the dipole's cell, with a search for lower electronic states, in our DFT code (576 atoms): 31 s on one H100.", "a search of a defect's sites and shapes, with the learned potential PET-MAD, 2 runs (576 atoms): 152 to 383 s each on 16 vCPUs (AMD EPYC 9755, Intel Xeon).", "r²SCAN relaxation of the defect in the dipole's cell, with a search for lower electronic states, in our DFT code, 31 runs (576 atoms): 38 to 590 s each on one H100.", "relaxations with a learned potential, and not DFT, 12 runs (576 atoms): 4 to 19 s each on one shared H100.", "r²SCAN relaxation of the host after the guest has left, in the dipole's cell, with a search for lower electronic states, in our DFT code, 8 runs (576 atoms): 34 to 45 s each on one H100.", "HSE06 single point of the defect in the dipole's cell, with a search for lower electronic states, in our DFT code, 5 runs (576 atoms): 52 to 59 s each on one H100.", "HSE06 single point of the host alone in the dipole's cell, with a search for lower electronic states, in our DFT code (576 atoms): 49 s on one H100.", "r²SCAN relaxation of carriers that the clean core traps, in the dipole's cell, with a search for lower electronic states, in our DFT code, 6 runs (576 atoms): 59 to 169 s each on one H100.", "HSE06 single point of carriers that the clean core traps, in the dipole's cell, with a search for lower electronic states, in our DFT code, 3 runs (576 atoms): 52 to 53 s each on one H100.", "dielectric-dependent r²SCAN hybrid single point of the defect in the dipole's cell, with a search for lower electronic states, in our DFT code (576 atoms): 77 s on one H100.", "dielectric-dependent r²SCAN hybrid single point of the host alone in the dipole's cell, with a search for lower electronic states, in our DFT code (576 atoms): 70 s on one H100.", "r²SCAN relaxation of the host alone in the perfect supercell, with a search for lower electronic states, in our DFT code (576 atoms): 24 s on one H100.", "r²SCAN relaxation of the defect in the perfect supercell, with a search for lower electronic states, in our DFT code, 16 runs (576 atoms): 30 to 410 s each on one H100.", "HSE06 single point of the defect in the perfect supercell, with a search for lower electronic states, in our DFT code, 6 runs (576 atoms): 50 to 247 s each on one H100.", "HSE06 single point of the host alone in the perfect supercell, with a search for lower electronic states, in our DFT code (576 atoms): 50 s on one H100.", "dielectric-dependent r²SCAN hybrid single point of the defect in the perfect supercell, with a search for lower electronic states, in our DFT code (576 atoms): 116 s on one H100.", "dielectric-dependent r²SCAN hybrid single point of the host alone in the perfect supercell, with a search for lower electronic states, in our DFT code (576 atoms): 72 s on one H100."]}